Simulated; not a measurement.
{"material": "amorphous La₅₁Si₃₆Al₁₃ oxynitride with 20% N", "family": "silicate, aluminate and oxynitride glasses", "design": {"Al": 13, "Mg": 0, "Sr": 0, "La": 51, "Y": 0, "Sc": 0, "Ta": 0, "Ti": 0, "nitrogen": 20}, "nominal_atomic_percent": {"La": 20.18, "Si": 14.24, "Al": 5.14, "O": 48.34, "N": 12.09}, "method": "A learned potential (a NEP fitted to r²SCAN) cooled 16 melts of about 398 atoms from 3620 K at 7 K/ps in LAMMPS. Anions were kept from pairing in the melts, and any percentage of N in the name is of the anions. The densities and neighbours are the potential's, at 300 K, over the 16 that stayed amorphous. The mean coordination counts the anions around a cation, which lie within 2.4 Å of Al, 3.2 Å of La and 2.1 Å of Si, or 0.1 Å more for nitrogen. The neighbours are counted in the same way. The rest are means over small cells, which the potential quenched faster. r²SCAN in the DFT code relaxed the atoms without spin, in a cell whose volume the potential had set, and HSE06 was run on the result. A gap lies between a cell's highest filled and lowest empty levels at Γ, so tail and defect states count. The formation energy is from the elements' crystals and O₂ and N₂ molecules, with no correction. The quench is many orders of magnitude faster than any real melt's, and the glass has no hydrogen or pores, so a deposited film may be denser or lighter. This composition may crystallise, unmix or lose nitrogen when it is really melted.", "check_against_measurements": {"summary": "This method's density was compared with 56 measurements on bulk silicate, aluminate and oxynitride glasses, of which 23 were new after the potential's last refit. It was 4% low on average and 11% low at worst, in the only glass with Ta, and a change between two glasses was off by 3.7% (root mean square). Only one glass had Ti, and every one with nitrogen also had Mg, Sr, Sc, Y or La. The number density is the same quantity over the known mean mass, so it has the same errors. No deposited film was compared, and nor was any gap, formation energy or coordination number.", "properties": {"density": {"bar": "met", "least_change_taken_as_resolved": "8%"}, "number density": {"bar": "met", "least_change_taken_as_resolved": "8%"}}}, "density_g_per_cm3": {"mean": 4.857, "standard_error": 0.01}, "atoms_per_nm3": {"mean": 68.254, "standard_error": 0.139}, "mean_coordination": {"mean": 5.625, "standard_error": 0.016}, "formation_energy_ev_per_atom": {"mean": -2.965, "standard_error": 0.013}, "r2scan_gap_ev": {"mean": 3.373, "standard_error": 0.089}, "hse06_gap_ev": {"mean": 4.347, "standard_error": 0.113}, "each_glass_density_g_per_cm3": [4.815, 4.9, 4.884, 4.862, 4.924, 4.871, 4.84, 4.857, 4.792, 4.843, 4.809, 4.806, 4.883, 4.83, 4.929, 4.865], "neighbours": {"Al": {"O": {"number": 3.226, "distance_angstrom": 1.791}, "N": {"number": 0.869, "distance_angstrom": 1.86}}, "La": {"O": {"number": 5.958, "distance_angstrom": 2.571}, "N": {"number": 1.203, "distance_angstrom": 2.697}}, "Si": {"O": {"number": 2.571, "distance_angstrom": 1.653}, "N": {"number": 1.43, "distance_angstrom": 1.716}}}, "small_cells": {"asked": 6, "relaxed": 6, "with_hse06": 6, "whose_relaxation_ended_early": 0, "with_crystalline_order": 0}, "run_times": ["a learned potential's quench at 7 K/ps in LAMMPS, 4 melts to a run, 4 runs (397 to 399 atoms): 3,474 to 3,510 s each on 4 vCPUs (AMD EPYC).", "a learned potential's quench of 6 small cells in LAMMPS (81 atoms): 161 s on 4 vCPUs (AMD EPYC).", "r²SCAN relaxation, 6 runs (81 to 83 atoms): 37 to 197 s each on 16 vCPUs (AMD EPYC, Intel Xeon).", "r²SCAN single point, 6 runs (81 to 83 atoms): 6 to 12 s each on 16 vCPUs (AMD EPYC, Intel Xeon).", "HSE06 single point, 6 runs (81 to 83 atoms): 14 to 26 s each on 16 vCPUs (AMD EPYC)."]}